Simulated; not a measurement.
{"formula": "Sr(SCN)2", "space_group": "C2/c", "property": "point defect", "of": {"defect": "Li on Sr's site"}, "method": {"name": "HSE06 supercell at one k-point, with the atoms held where r²SCAN left them after a search in PBEsol, and corrected for its size", "program": "VASP 6.6.1, with our DFT code for the band gap and the permittivities, and pydefect 0.10.1 for the correction", "known_error": "Only two deep acceptors' levels were checked, which were 0.06 and 0.13 eV deeper than measured; it binds localised holes less deeply than our study in r²SCAN, by up to 2 eV in the widest gaps."}, "notes": ["Charges from +1 to −1 were calculated, in a supercell of 56 atoms whose images lie 10.5 Å apart. There, at one mean-value k-point, away from Γ, VASP relaxed eleven defect structures with PBEsol, and then, with r²SCAN, the best at each charge that the defect held. A relaxation stops, often at its first step in the second functional, once it is predicted to gain under 4 meV more in the first or 8 meV in the second, and that gain is counted. One that runs out of steps may have up to 50 meV left. The size correction (after Kumagai and Oba) uses a static permittivity of 5.4 to 6.9 by axis.", "Only the nearest neighbours are listed, so longer bonds may be left out.", "The remaining notes are on the crystal's structure and ground state.", "The gap in r²SCAN is typically 20 to 30% too narrow, by our tests."], "caution": "Some of these results are doubtful; see the notes after them.", "values": {"host_band_gap_eV": 5.01, "stable_charges": [0, -1], "further_charges_may_be_stable": true, "transition_levels": [{"charges": "0/-1", "above_valence_band_eV": 0.72, "below_conduction_band_eV": 4.29}]}, "structure": {"cell": {"a": 10.012, "b": 6.613, "c": 8.127, "beta": 90.42}, "sites": [["Sr", "4e", 0, 0.095, 0.25], ["C", "8f", 0.1182, 0.3594, 0.8957], ["N", "8f", 0.0592, 0.2187, 0.9467], ["S", "8f", 0.2012, 0.4502, 0.3228]], "relaxed_in": "r²SCAN", "starting_structure": "a measured one from the Crystallography Open Database"}, "ground_state": {"method": "r²SCAN", "program": "our DFT code", "energy_above_hull_meV_per_atom": 144, "magnetic_order": "none"}, "notes_on_the_results": {"notes": ["VASP then ran HSE06 on two of the defect's structures and on the perfect cell, with the atoms held. Those are the states that were stable in r²SCAN or might become so, and the hybrid hasn't tested any other charge. The valence-band top is the perfect cell's highest level, moved by r²SCAN's step from its k-point to the true top, and the gap of 5.0 eV is HSE06's by our DFT code.", "As the Fermi level rises through the gap, the defect's charge goes from 0 to −1. (0/−1) lies 0.72 eV above the valence-band top and 4.29 eV below the conduction-band bottom. No positive state was found to be stable in the gap (but no starting structure put a second hole into the first one's distortion).", "Counting from the valence-band top, the study from r²SCAN's energies, in the same gap, has (0/−1) at 1.32 eV. That study's energy at a charge of 0 isn't plain r²SCAN's, whose self-interaction tends to spread a carrier. The trapped hole's energy is taken from its orbital, as calculated in the same structure without that carrier.", "At a charge of −1, it has 2 N at 2.04 to 2.09 Å and 2 S at 2.61 to 2.91 Å, where Sr had 4 N at 2.68 Å and 4 S at 3.15 to 3.20 Å (of which 2 N are now 4.11 to 4.18 Å away and 2 S are now 4.10 Å away), and lies 1.5 Å off the site. At a charge of 0, with one unpaired electron and 64% of the atoms' spin on two S, it has 2 N at 2.05 Å and 1 S at 2.57 Å, where Sr had 4 N at 2.68 Å and 4 S at 3.15 to 3.20 Å (of which 2 N are now 3.01 to 4.20 Å away and 3 S are now 3.56 to 3.83 Å away), and lies 1.1 Å off the site, and one S atom has moved 1.0 Å off its site.", "With self-interaction taken out, the study in r²SCAN traps a hole 1.32 eV from the valence-band top, at a charge of 0. Methods can differ by half an eV or more on such a carrier, even on one structure.", "HSE06 often makes so wide a gap too narrow, by a few tenths of an eV or, in the widest, by over 2 eV, so levels may lie further from one edge or both than is given, and one just inside the true gap may be missed."]}, "run_times": {"this_property": ["Our DFT code, r²SCAN single point (14 atoms, 45 k-points): 9 s on 4 vCPUs (AMD EPYC).", "Our DFT code, HSE06 single point with band energies (14 atoms, 24 k-points, bands at 8 k-points): 95 s on 16 vCPUs (AMD EPYC).", "Our DFT code, r²SCAN single point with band energies (14 atoms, 75 k-points, bands at 4 k-points): 10 s on 4 vCPUs (AMD EPYC).", "Our DFT code, r²SCAN DFPT Γ-point phonons, permittivity and Born charges with their ground state (14 atoms, 45 k-points, further k-points of its own for the field's response): 19 s on 16 vCPUs (AMD EPYC).", "pydefect, finite-size charge corrections, 29 runs: 1 to 4 s each on 4 vCPUs, summing to 77 s.", "Its runs, timed or not, include those on the perfect crystal, and the semilocal search for the defect's structures."]}}